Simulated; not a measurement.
{"formula": "SrPdAs", "space_group": "P6_3/mmc", "property": "phonon-limited electrical resistivity", "method": {"name": "Harmonic phonons and their coupling to the electrons by linear response in r²SCAN, without spin–orbit coupling, and then the Boltzmann equation, whose result our own script scales to the converged plasma energy", "program": "dft", "known_error": "In our tests it gave 0.35 to 1.6 times the measured resistivities of 37 compounds, and typically 0.85 times."}, "notes": ["The mesh of phonons stands for a supercell 13 Å wide. The electrons' smearing of 0.4 eV, with which the phonons were calculated, can hide a weak charge-density wave. For the sums over the Fermi surface, the phonons and their coupling were interpolated onto a much denser mesh.", "The resistivity that is given without an axis is the inverse of the conductivity's mean over directions, the mean free path is a mean too, and the plasma energy a root mean square.", "In our tests on 20 superconductors, λ in r²SCAN was typically 1.5 times the value inferred from experiment."], "caution": "Some of these results are doubtful; see the notes after them.", "values": {"resistivity_300K_microohm_cm": 31, "resistivity_by_axis_300K_microohm_cm": {"a": 21, "c": 520}, "resistivity_rise_300K_percent_per_K": 0.35, "resistivity_77K_microohm_cm": 6.3, "resistivity_of_8nm_wire_along_best_of_three_axes_300K_microohm_cm": 31, "current_weighted_mean_free_path_300K_nm": 5.5, "drude_lifetime_300K_fs": 7.2, "electronic_thermal_conductivity_by_wiedemann_franz_300K_W_per_m_K": 23, "plasma_energy_eV": 4.7, "plasma_energy_by_axis_eV": {"a": 5.7, "c": 1.1}, "root_mean_square_fermi_speed_1e6_m_per_s": 0.57, "states_of_both_spins_at_fermi_level_per_eV_per_atom": 0.6, "electron_phonon_coupling_lambda": 0.52, "transport_electron_phonon_coupling": 0.61, "phonon_energy_below_which_half_of_the_transport_coupling_lies_meV": 9.8, "phonon_energy_below_which_half_of_the_resistivity_at_77K_lies_meV": 9.7}, "structure": {"cell": {"a": 4.284, "c": 8.954}, "sites": [["Sr", "2a", 0, 0, 0], ["Pd", "2c", "1/3", "2/3", 0.25], ["As", "2d", "1/3", "2/3", 0.75]], "relaxed_in": "r²SCAN", "starting_structure": "a calculated one from the Materials Project"}, "ground_state": {"method": "r²SCAN", "program": "dft", "energy_above_hull_meV_per_atom": 0, "magnetic_order": "none"}, "notes_on_the_results": {"notes": ["In μΩ cm, the resistivity is 1207 times the transport coupling, λ_tr, over the square of the plasma energy in eV, times 0.98 for how fully 300 K excites the phonons, and times 0.94 for the rest: the current favours the states that scatter least, and the bands change within kT of the Fermi level. The rise with temperature and the value at 77 K are by Ziman's formula, which at 77 K lay 10 to 80% above the full Boltzmann equation in our tests.", "The wire is a square one along a, the best of three directions at right angles, whose walls scatter every electron diffusely. Wires in other directions may differ: in our two tests on cubic metals, they gave up to 7% more in NiAl, and about twice as much in ReO₃.", "The mean free path isn't scaled to the converged plasma energy, and its convergence with the mesh for the Fermi surface wasn't checked. With an eighth of the points on the mesh for the Fermi surface, the resistivity comes out within 1%, and the wire's differs by under 1%. The full mesh's density of states is within 3% of the converged one. The phonons' own mesh wasn't refined. At q = (0.5, 0, 0) and q = (0.5, 0, 0.5) in the reciprocal axes of the cell that is given, where a distortion would double the primitive cell, the phonons are merely interpolated, so an instability there could be missed."]}, "run_times": {"this_property": ["r²SCAN single point, 2 runs (6 atoms): 4 s (81 k-points) and 12 s (864 k-points) on 4 vCPUs (AMD EPYC).", "r²SCAN relaxation (6 atoms, 405 k-points, 4 steps): 11 s on 4 vCPUs (AMD EPYC).", "r²SCAN DFPT electron–phonon coupling with its ground state, Boltzmann resistivity and Eliashberg equations (6 atoms, 486 k-points, 18-point q-mesh, 9,216-point fine k- and q-mesh): 7.2 min on 60 vCPUs (Intel Xeon).", "Together these used 7.2 vCPU-hours."]}}